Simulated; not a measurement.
{"formula": "Ti4Cr2Al3C3", "space_group": "C2/c", "property": "Bader charges", "method": {"name": "r²SCAN, with Bader's analysis of the density", "program": "our DFT code", "known_error": "In our tests on over 100 crystals, our DFT code's and VASP's mean charges of an element differed by 0.01 e in the median, and by about 0.3 e at most, in perchlorates, where our DFT code's match a calculation with all the electrons."}, "notes": ["A Bader charge is not an oxidation state: in a salt it's usually smaller, and in an alloy it also counts how the atoms share the space.", "Our own script averages the atoms' charges, and gives any maximum of the density on a bond between two like atoms of a non-metal or metalloid to those atoms.", "Electrons between the atoms, as in an electride, count as an atom's unless the density has a maximum there.", "The remaining notes are on the crystal's structure and ground state.", "r²SCAN puts the magnetic metals Cr, Fe and Co too low in energy beside many of their compounds, so one that has been made can seem unstable, most of all where that element is among its competing phases.", "r²SCAN can give a metal moments that are too large, or that the real one lacks, and can choose the wrong order."], "values": {"mean_charges_e": {"Ti": 1.43, "Cr": 0.66, "Al": -0.51, "C": -1.84}, "mean_basin_volumes_Å3": {"Ti": 9.7, "Cr": 11.6, "Al": 19.0, "C": 11.5}}, "structure": {"cell": {"a": 8.919, "b": 5.179, "c": 13.613, "beta": 102.63}, "sites": [["Ti", "8f", 0.1132, 0.0816, 0.0882], ["Ti", "8f", 0.2203, 0.083, 0.4117], ["Cr", "8f", 0.0569, 0.4172, 0.9199], ["Al", "4e", 0, 0.8879, 0.25], ["Al", "8f", 0.154, 0.4279, 0.2496], ["C", "4c", 0.25, 0.25, 0], ["C", "8f", 0.0816, 0.2543, 0.4997]], "relaxed_in": "r²SCAN", "starting_structure": "a calculated one from the Open Quantum Materials Database"}, "ground_state": {"method": "r²SCAN", "program": "our DFT code", "energy_above_hull_meV_per_atom": 109, "magnetic_order": "antiferromagnetic"}, "run_times": {"this_property": ["Our DFT code, r²SCAN single point with Bader charges (48 atoms, 150 k-points, spin-polarised): 2.5 min on 16 vCPUs (AMD EPYC)."]}}